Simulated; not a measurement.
{"formula": "Rb3TlNp2S6", "space_group": "C2/m", "property": "effective masses", "method": {"name": "r²SCAN+rVV10 without spin–orbit coupling or phonons, as the bare bands' conductivity masses, averaged over each edge's carriers at 300 K", "program": "The DFT code and BoltzTraP2 26.3.1", "known_error": "We have no test on magnets or on bands as narrow as its electrons', whose masses depend strongly on the functional, and whose real carriers often hop as small polarons."}, "notes": ["A carrier's mass is the harmonic mean over directions.", "The distance to the next band is the least at one k-point, among the states within 0.1 eV of the edge.", "The masses are averaged over magnetic domains.", "The moments are held in their order, which a real crystal may have lost at 300 K. Another order, even of nearly the same energy, can halve or double a heavy mass.", "Values are capped at 50 mₑ. A heavier mass is only rough, and the interpolation's noise can make it far too light.", "In reality an actinide's 5f bands are much changed by spin–orbit coupling and by correlation, which are left out, so the figures for any edge that is made of them are only a rough guide.", "The remaining notes are on the crystal's structure and ground state.", "A partly filled 5f shell has several states in r²SCAN, and a calculation can end in one that is up to 0.1 eV per atom above the lowest, with another gap and another ranking of the magnetic orders.", "The ground state's moments on neptunium are the spins alone, without the orbital moments that spin–orbit coupling brings. The real moments on neptunium, and their order, may be quite different, or they may vanish.", "r²SCAN puts the filled 5f levels of neptunium too high and the empty ones too low, so the real gap may be much wider than r²SCAN's.", "r²SCAN+rVV10 can choose the wrong magnetic order, or give one to a crystal that really has none."], "caution": "Some of these results are doubtful; see the notes after them.", "structure": {"cell": {"a": 19.109, "b": 4.147, "c": 9.101, "beta": 105.23}, "sites": [["Rb", "2a", 0, 0, 0], ["Rb", "4i", 0.3499, 0, 0.6607], ["Tl", "2c", 0, 0, 0.5], ["Np", "4i", 0.3294, 0, 0.1649], ["S", "4i", 0.1753, 0, 0.6425], ["S", "4i", 0.1798, 0, 0.0489], ["S", "4i", 0.4674, 0, 0.2375]], "relaxed_in": "r²SCAN+rVV10", "starting_structure": "a calculated one from the Alexandria database"}, "values": {"electron_mass_mₑ": "over 50", "electron_masses_by_direction_mₑ": {"along b": 22, "at 7° from the normal to the bc plane": "over 50", "at 7° from c": "over 50"}, "electron_density_of_states_mass_mₑ": 14, "effective_density_of_conduction_states_at_300_K_per_cm3": 1.4e+21, "distance_to_the_next_conduction_band_of_its_spin_eV": 0.1, "hole_mass_mₑ": 2.1, "hole_masses_by_direction_mₑ": {"along c": 1.3, "along b": 1.6, "normal to the bc plane": 22}, "hole_density_of_states_mass_mₑ": 2.5, "effective_density_of_valence_states_at_300_K_per_cm3": 9.7e+19, "distance_to_the_next_valence_band_of_its_spin_eV": 0.18}, "ground_state": {"method": "r²SCAN+rVV10", "program": "dft", "energy_above_hull_meV_per_atom": 21, "magnetic_order": "antiferromagnetic"}, "notes_on_the_results": {"notes": ["Electrons: 21.8 mₑ along b, 150 at 7° from the normal to the bc plane and 500 at 7° from c, with a harmonic mean of 55. Their density-of-states mass, with all bands and valleys, is 14.4 mₑ. At the edge's own wavevector, the next band of its spin lies 0.11 eV higher. Among the states within 0.1 eV of the edge, that vertical distance falls to about 0.10 eV.", "HSE06 puts a band edge in another valley, so the masses may differ from these.", "The gap of these bands, 0.76 eV, is well under HSE06's, 1.57, so their edges may be other states than the real ones, or have other shapes.", "The magnetic cell is twice as large as the crystal's primitive cell. That folds the bands, so the next band can be the same one, brought from another wavevector."]}, "run_times": {"this_property": ["r²SCAN+rVV10 single point with band energies, 5 runs (24 atoms, 60 k-points, spin-polarised): from 6.6 min (bands at 320 k-points) to 19 min (bands at 242 k-points) on 16 vCPUs, summing to 53 min.", "BoltzTraP2, band interpolation and Boltzmann transport (24 atoms, 18 bands, 552 irreducible k-points): 6 s on 4 vCPUs (AMD EPYC).", "Together these used 14 vCPU-hours."]}}